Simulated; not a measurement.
{"formula": "LaYSe2", "space_group": "P4/mmm", "property": "relaxed structure and formation energy", "method": {"name": "r²SCAN+rVV10", "program": "dft"}, "notes": ["A learned potential took the relaxation's first steps, and DFT finished it. No distortion of lower symmetry was looked for, except any that an order of spins or orbitals brings, so the crystal may be unstable against one.", "The hull is built from a list of measured and predicted phases of these elements, in the same method. Most of those were relaxed by a learned potential and then loosely by DFT, which in a few left the potential's cell as it was.", "In our tests the cohesive energies of 22 transition metals missed by 0.4 eV per atom on average, and a compound carries its elements' errors in proportion.", "The states at the Fermi level are averaged over about 0.1 eV.", "A label such as Se1 counts that element's sites, in the structure's order.", "The formation energy is relative to double hcp La, hcp Y (ferromagnetic in r²SCAN+rVV10, unlike the real metal; the moments lower that metal by about 40 meV per Y atom) and trigonal Se."], "structure": {"cell": {"a": 4.191, "c": 5.919}, "sites": [["La", "1a", 0, 0, 0], ["Y", "1d", 0.5, 0.5, 0.5], ["Se", "1b", 0, 0, 0.5], ["Se", "1c", 0.5, 0.5, 0]], "relaxed_in": "r²SCAN+rVV10", "before_relaxation": {"source": "a calculated one from the Alexandria database", "space_group": "P4/mmm", "cell": {"a": 4.211, "c": 5.952}, "sites": [["La", "1a", 0, 0, 0], ["Y", "1d", 0.5, 0.5, 0.5], ["Se", "1b", 0, 0, 0.5], ["Se", "1c", 0.5, 0.5, 0]]}}, "values": {"formation_energy_eV_per_atom": -2.113, "energy_above_hull_meV_per_atom": 50, "cohesive_energy_eV_per_atom": 5.61, "band_gap_eV": 0.0, "states_at_fermi_level_per_eV_per_atom": 0.58, "unenhanced_sommerfeld_coefficient_mJ_per_K2_per_mol_of_atoms": 1.36, "density_g_per_cm3": 6.16, "volume_Å3_per_atom": 26.0, "magnetic_order": "none", "dimensions_of_bonding": 3, "is_polar": false, "nearest_neighbours_Å": {"La–Se": 2.96, "Y–Se": 2.96}, "neighbours": {"La": "6 Se at 2.96 Å [LaSe₆ octahedron]", "Y": "6 Se at 2.96 Å [YSe₆ octahedron]", "Se1": "2 La at 2.96 Å and 4 Y at 2.96 Å", "Se2": "2 Y at 2.96 Å and 4 La at 2.96 Å"}, "lowest_mixture_of_other_formulas": [{"formula": "La2YSe3", "space_group": "P-3m1", "share_of_atoms": 0.5, "formation_energy_eV_per_atom": -2.199, "structure_is_from": "OQMD"}, {"formula": "LaY2Se3", "space_group": "P-3m1", "share_of_atoms": 0.5, "formation_energy_eV_per_atom": -2.124, "structure_is_from": "OQMD"}], "energy_above_that_mixture_meV_per_atom": 48}, "notes_on_the_results": {"notes": ["Through its 6 Se, La shares edges with 4 La and 8 Y, and corners with 6 La (La–Se–La 180°). Through its 6 Se, Y shares edges with 8 La and 4 Y, and corners with 6 Y (Y–Se–Y 180°).", "The crystal lies 50 meV per atom above another structure of this formula, one built by analogy with a form of LaErSe₂, in space group R-3m. That structure has a formation energy of −2.164 eV per atom and 25.8 Å³ per atom, and is listed with 4 atoms in its primitive cell. On its own mesh of k-points, that structure's gap is zero in r²SCAN+rVV10.", "No lower state came from starting with parallel or opposed spins."], "on_the_method": {"known_error": "On compounds with a large volume per atom in our tests, it missed measured formation enthalpies by 0.06 eV per atom and volumes by 1.7% on average. Its competing phases and elements may have used any of our builds. Put on one zero, their energies agreed within 0.13 meV per atom in nine of ten, but about one magnetic run in fifty ended in another state."}}, "run_times": {"relaxation_and_ground_state": ["The learned potential PET-MAD, first guess at the structure, which DFT may not use (4 atoms): 15 s on 4 vCPUs (AMD EPYC).", "r²SCAN+rVV10 single point, 12 runs: from 7 s (4 atoms, 288 k-points, light settings) to 20 s (8 atoms, 150 k-points, spin-polarised, light settings) on 4 vCPUs (Intel Xeon), summing to 2.6 min.", "r²SCAN+rVV10 relaxation (4 atoms, 392 k-points, 4 steps): 16 s on 4 vCPUs (Intel Xeon).", "r²SCAN+rVV10 relaxation (4 atoms, 1,936 k-points, 4 steps): 5 s on 16 vCPUs (AMD EPYC).", "r²SCAN+rVV10 single point with band energies (4 atoms, 490 k-points, bands at 207 k-points): 14 s on 4 vCPUs (Intel Xeon).", "Together these used 15 vCPU-minutes."]}}